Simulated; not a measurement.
{"material": "amorphous SiO₂/largely crystalline HfO₂ with an oxide layer of 75% Dy and 25% La", "family": "dipole layers between amorphous silica and largely crystalline hafnia", "design": {"dopant": "La", "codopant": "Dy", "share": 75}, "added_cations_1e14_per_cm2": {"Dy": 5.44, "La": 1.81}, "method": "Learned potentials made this structure. NEP89 quenched the two films, and PET-MAD relaxed them, and then, with every mass set to 25 u, melted the middle of the stack at 5000 K, held it at 3200 K for 4.5 ps, cooled it to 1400 K in 9 ps and then to 100 K, and relaxed it. r²SCAN in our DFT code at 500 eV (PAW, Γ point, dipole correction) then relaxed it for up to 12 steps, towards 0.12 eV/Å. Atoms tagged 0 stayed where the potentials put them, and those tagged 2 moved as one body. The undoped stacks' and crystalline oxides' values were calculated beforehand in our DFT code, with the same PAW files. A threshold shift is the vacuum step of a blank, which is the same stack with a layer of HfO₂, less this stack's. The learned potential is poor for open 4f shells, so it melted Y in place of Dy, and only the DFT relaxation tells the two apart. There Dy is trivalent, with its 4f electrons held in the core, so their levels are left out of the gap.", "check_against_measurements": "This method missed its check: for six elements, differences between mean shifts were 0.32 V off, where 0.25 was allowed and predicting no change gives 0.44. That supports a large change's direction, and not its size. The other quantities are unchecked. Measured with Dy alone, in other stacks: about −0.25 V from a 1 nm cap, of which an unknown share reached the interface (Van Elshocht et al., Journal of Vacuum Science and Technology B 27, 209, 2009).", "limits": "There is no silicon channel, gate metal or fixed charge, and the layer was put at the interface by hand. The potentials have no explicit long-range electrostatics. PET-MAD's energies favour large dipoles more than r²SCAN's do, so it probably exaggerates differences between layers. The slab's free faces can set its gap. The melt's height is fixed by an assumed volume for each oxide, which the added thickness mostly repeats.", "note": "This is one small glass. Its step scatters from glass to glass by 0.6 to 1.2 V, depending on the layer, so only the mean of many is a prediction. A state's shares are as our DFT code divides it among the atoms, and another division would give other shares.", "caution": "Some of these results are doubtful; see the notes after them.", "zero_of_the_shifts": "The blank only adds HfO₂ to HfO₂, which should shift nothing, yet its vacuum step lies 0.26 ± 0.05 V from that of the stack with no layer, for an unknown cause. So the zero of these shifts is unsure by about that much, and those from the blank were mostly more negative than the measured ones.", "threshold_shift_of_all_cells_V": {"mean": -0.403, "standard_error": 0.076, "cells": 128, "mean_from_the_stack_with_no_layer": -0.138}, "r2SCAN": {"vacuum_step_hafnia_less_silica_eV": -1.57, "slab_gap_eV": 3.936, "highest_filled_state_shares": {"O": 0.95, "Si": 0.03, "Hf": 0.01, "Dy": 0.01, "La": 0.01}, "lowest_empty_state_shares": {"O": 0.4, "Si": 0.0, "Hf": 0.6, "Dy": 0.0, "La": 0.0}, "threshold_shift_V": -0.022, "largest_force_left_eV_per_angstrom": 0.096, "dopants": {"Dy": {"effective_coordination_number": 5.39, "oxygen_bond_angstrom": 2.293, "share_of_its_oxygens_on_Si": 0.54, "share_of_its_oxygens_on_Hf": 0.54}, "La": {"effective_coordination_number": 6.5, "oxygen_bond_angstrom": 2.466, "share_of_its_oxygens_on_Si": 0.5, "share_of_its_oxygens_on_Hf": 0.56}}, "Si_O_Si_bridges": 41, "oxygens_on_one_Si": 14, "O_O_bonds": 0}, "structure_from_the_learned_potentials": {"cell_angstrom": [10.5, 10.5, 29.0], "elements": "O O O Si O Si O Si O O O Si Si O Si O Si O O Si O O O Si Si O O O Si Si O Si O Si O Si O Si O Si O O Si O Si O O O O Si O O O O O O O O O O Si O Si O Si O O O O O Si O O O O O Hf O Hf Hf Hf Hf O O O O Hf O O Hf O O Hf O O Hf O O Hf O O O Hf O O O O Hf O Hf Hf O O O Hf O Hf O Hf O Hf O O Hf O O O O O O O O O O Hf Hf O Hf O Hf O O Hf O O O Dy O La O O Dy O O O Dy Dy O La O O O Dy Dy", "tags": "00010110010111000001011011011100011010101001101101001010110000110101000111112111221121212222221222112111212122122211121211122221211211212212211211111111111111111111", "positions_angstrom": [[5.747, 2.725, 7.778], [1.735, 3.892, 5.809], [0.318, 4.396, 7.956], [6.171, 3.179, 9.288], [6.294, 5.914, 7.638], [3.51, 4.334, 10.576], [2.622, 4.807, 9.318], [0.259, 4.372, 6.328], [9.318, 0.576, 5.547], [9.458, 7.55, 13.759], [5.131, 6.697, 5.542], [8.828, 0.461, 13.389], [1.009, 4.958, 9.362], [1.111, 1.318, 11.677], [8.843, 1.992, 6.208], [10.344, 5.91, 5.925], [7.461, 5.685, 8.74], [9.013, 8.357, 6.187], [1.593, 8.544, 7.911], [6.48, 7.893, 10.772], [6.5, 4.325, 5.587], [5.786, 8.969, 9.755], [10.098, 10.082, 12.689], [5.953, 2.95, 6.189], [1.545, 8.122, 9.506], [5.329, 7.528, 11.829], [3.918, 0.04, 8.774], [0.59, 3.962, 10.643], [8.06, 7.345, 12.997], [4.292, 8.96, 9.104], [9.634, 3.344, 5.718], [9.035, 6.769, 6.389], [1.346, 0.962, 8.58], [1.427, 2.926, 11.698], [6.674, 3.072, 12.789], [6.416, 5.857, 6.008], [0.782, 9.173, 10.546], [2.049, 9.017, 6.429], [6.454, 1.984, 10.306], [10.226, 0.905, 8.611], [7.016, 6.568, 10.0], [4.352, 7.884, 7.881], [3.193, 3.701, 6.537], [0.864, 6.613, 9.602], [0.164, 9.132, 17.211], [0.735, 9.336, 5.571], [3.091, 8.313, 10.02], [3.41, 5.323, 11.845], [9.304, 1.963, 7.777], [6.625, 1.68, 11.922], [8.743, 6.346, 7.962], [9.842, 10.011, 7.884], [7.909, 5.843, 12.486], [4.4, 3.028, 5.624], [7.713, 10.127, 14.144], [3.531, 5.275, 7.018], [5.064, 4.155, 10.066], [2.943, 2.905, 11.095], [7.236, 1.981, 5.872], [2.794, 10.474, 6.536], [9.833, 9.723, 6.284], [7.792, 6.409, 5.434], [0.204, 0.056, 11.212], [7.728, 8.409, 11.724], [3.943, 6.858, 6.644], [9.732, 0.744, 10.123], [7.516, 4.09, 9.057], [8.191, 1.208, 12.123], [2.828, 7.73, 5.831], [3.059, 2.506, 7.659], [2.815, 0.906, 7.889], [5.59, 0.562, 12.394], [2.17, 8.066, 19.943], [6.856, 7.617, 14.119], [2.606, 0.358, 19.075], [0.345, 7.554, 17.629], [0.548, 5.555, 23.136], [4.271, 3.8, 14.147], [9.344, 3.454, 18.019], [2.145, 4.037, 18.16], [2.299, 8.22, 22.031], [7.546, 5.556, 23.136], [6.275, 2.187, 15.705], [4.089, 3.128, 18.069], [7.548, 6.808, 21.552], [7.234, 7.57, 17.208], [9.297, 8.219, 22.034], [5.944, 2.816, 19.918], [7.545, 4.084, 21.748], [5.794, 2.968, 22.038], [0.546, 9.334, 21.748], [9.295, 4.408, 23.563], [7.548, 0.303, 23.142], [7.545, 1.557, 21.56], [9.733, 3.892, 16.015], [0.547, 0.302, 23.142], [5.802, 9.656, 23.563], [2.297, 4.406, 23.565], [5.952, 4.377, 18.498], [2.237, 2.82, 19.889], [7.55, 9.337, 21.745], [1.07, 6.647, 14.885], [7.401, 7.757, 19.189], [9.373, 2.363, 19.843], [5.792, 1.6, 23.514], [0.739, 2.37, 17.738], [2.295, 6.848, 23.503], [0.666, 6.755, 19.439], [5.797, 6.851, 23.506], [4.046, 5.556, 23.134], [6.025, 6.613, 15.762], [4.043, 4.082, 21.746], [9.295, 9.654, 23.566], [9.298, 1.598, 23.514], [0.823, 1.175, 19.413], [10.47, 10.162, 18.433], [4.465, 2.945, 15.841], [2.294, 1.596, 23.516], [3.478, 9.772, 16.106], [5.794, 4.41, 23.56], [4.108, 1.569, 19.418], [5.635, 6.131, 19.166], [3.216, 1.312, 15.884], [2.295, 2.965, 22.041], [0.546, 6.807, 21.55], [4.047, 6.808, 21.55], [2.299, 9.654, 23.561], [4.477, 6.509, 14.523], [9.299, 6.849, 23.508], [7.814, 9.738, 18.922], [5.328, 4.843, 16.652], [0.547, 1.556, 21.559], [9.329, 7.619, 19.881], [5.617, 0.634, 18.596], [9.295, 2.968, 22.04], [3.98, 7.431, 19.222], [4.044, 1.557, 21.558], [5.8, 8.22, 22.032], [3.055, 9.227, 14.232], [4.049, 0.303, 23.141], [4.051, 9.336, 21.747], [0.265, 4.879, 18.677], [7.427, 1.114, 19.424], [0.547, 4.082, 21.748], [5.667, 8.442, 19.958], [9.522, 8.96, 16.063], [7.838, 3.255, 14.712], [7.529, 5.39, 15.243], [5.714, 5.252, 12.634], [8.086, 1.849, 17.694], [3.86, 8.262, 17.475], [5.304, 9.188, 13.396], [2.318, 4.031, 16.127], [2.687, 5.793, 18.884], [9.499, 1.539, 14.449], [0.926, 2.457, 15.34], [2.66, 5.298, 14.088], [7.871, 4.73, 18.304], [7.362, 10.223, 16.409], [1.31, 3.419, 13.257], [1.398, 9.629, 16.264], [5.387, 9.478, 15.59], [0.857, 8.679, 14.261], [9.542, 6.456, 15.747]]}, "structure_after_r2SCAN": {"cell_angstrom": [10.5, 10.5, 29.0], "elements": "O O O Si O Si O Si O O O Si Si O Si O Si O O Si O O O Si Si O O O Si Si O Si O Si O Si O Si O Si O O Si O Si O O O O Si O O O O O O O O O O Si O Si O Si O O O O O Si O O O O O Hf O Hf Hf Hf Hf O O O O Hf O O Hf O O Hf O O Hf O O Hf O O O Hf O O O O Hf O Hf Hf O O O Hf O Hf O Hf O Hf O O Hf O O O O O O O O O O Hf Hf O Hf O Hf O O Hf O O O Dy O La O O Dy O O O Dy Dy O La O O O Dy Dy", "tags": "00010110010111000001011011011100011010101001101101001010110000110101000111112111221121212222221222112111212122122211121211122221211211212212211211111111111111111111", "positions_angstrom": [[5.747, 2.725, 7.778], [1.735, 3.892, 5.809], [0.318, 4.396, 7.956], [6.211, 3.142, 9.278], [6.294, 5.914, 7.638], [3.531, 4.266, 10.547], [2.643, 4.757, 9.296], [0.259, 4.372, 6.328], [9.318, 0.576, 5.547], [9.552, 7.446, 13.611], [5.131, 6.697, 5.542], [8.899, 0.326, 13.357], [1.033, 4.918, 9.356], [1.149, 1.238, 11.63], [8.843, 1.992, 6.208], [10.344, 5.91, 5.925], [7.461, 5.685, 8.74], [9.013, 8.357, 6.187], [1.593, 8.544, 7.911], [6.484, 7.908, 10.725], [6.5, 4.325, 5.587], [5.809, 8.992, 9.711], [10.138, 9.979, 12.62], [5.953, 2.95, 6.189], [1.571, 8.082, 9.486], [5.336, 7.546, 11.778], [3.918, 0.04, 8.774], [0.613, 3.894, 10.612], [8.146, 7.257, 12.868], [4.3, 8.963, 9.097], [9.634, 3.344, 5.718], [9.035, 6.769, 6.389], [1.346, 0.962, 8.58], [1.458, 2.848, 11.643], [6.719, 3.078, 12.657], [6.416, 5.857, 6.008], [0.786, 9.121, 10.5], [2.049, 9.017, 6.429], [6.577, 1.915, 10.232], [10.226, 0.905, 8.611], [6.971, 6.563, 9.972], [4.352, 7.884, 7.881], [3.193, 3.701, 6.537], [0.904, 6.573, 9.6], [0.271, 8.913, 17.054], [0.735, 9.336, 5.571], [3.108, 8.299, 10.011], [3.425, 5.255, 11.809], [9.304, 1.963, 7.777], [6.71, 1.66, 11.856], [8.743, 6.346, 7.962], [9.842, 10.011, 7.884], [8.001, 5.783, 12.292], [4.4, 3.028, 5.624], [7.749, 9.952, 13.996], [3.531, 5.275, 7.018], [5.089, 4.074, 10.065], [2.966, 2.826, 11.03], [7.236, 1.981, 5.872], [2.794, 10.474, 6.536], [9.833, 9.723, 6.284], [7.792, 6.409, 5.434], [0.225, -0.002, 11.162], [7.76, 8.382, 11.656], [3.943, 6.858, 6.644], [9.724, 0.712, 10.118], [7.516, 4.09, 9.057], [8.288, 1.261, 12.201], [2.828, 7.73, 5.831], [3.059, 2.506, 7.659], [2.815, 0.906, 7.889], [5.692, 0.536, 12.321], [2.331, 7.842, 19.763], [6.94, 7.458, 14.012], [2.768, 0.165, 18.73], [0.434, 7.334, 17.465], [0.714, 5.275, 22.955], [4.348, 3.629, 13.986], [9.5, 3.275, 17.828], [2.31, 3.815, 18.013], [2.465, 7.939, 21.85], [7.713, 5.276, 22.955], [6.422, 2.018, 15.488], [4.25, 2.895, 17.894], [7.715, 6.528, 21.371], [7.408, 7.373, 17.05], [9.464, 7.939, 21.853], [6.113, 2.571, 19.741], [7.712, 3.804, 21.567], [5.961, 2.688, 21.857], [0.713, 9.054, 21.567], [9.462, 4.128, 23.382], [7.715, 0.023, 22.961], [7.712, 1.277, 21.379], [9.874, 3.736, 15.863], [0.714, 0.022, 22.961], [5.968, 9.376, 23.382], [2.464, 4.126, 23.384], [6.12, 4.134, 18.301], [2.408, 2.556, 19.721], [7.716, 9.057, 21.564], [1.15, 6.522, 14.755], [7.58, 7.573, 19.013], [9.534, 2.12, 19.662], [5.958, 1.32, 23.333], [0.882, 2.163, 17.563], [2.462, 6.568, 23.322], [0.83, 6.527, 19.26], [5.963, 6.571, 23.325], [4.212, 5.275, 22.953], [6.146, 6.422, 15.65], [4.21, 3.802, 21.565], [9.462, 9.374, 23.385], [9.465, 1.318, 23.333], [0.978, 0.956, 19.212], [10.592, 9.946, 18.275], [4.598, 2.75, 15.643], [2.461, 1.316, 23.336], [3.578, 9.614, 16.003], [5.961, 4.13, 23.379], [4.273, 1.325, 19.22], [5.763, 5.871, 18.962], [3.276, 1.157, 15.705], [2.461, 2.685, 21.86], [0.713, 6.527, 21.37], [4.214, 6.528, 21.369], [2.466, 9.373, 23.38], [4.576, 6.326, 14.462], [9.466, 6.569, 23.327], [7.97, 9.547, 18.771], [5.489, 4.6, 16.473], [0.713, 1.275, 21.378], [9.498, 7.406, 19.722], [5.784, 0.416, 18.395], [9.462, 2.688, 21.858], [4.138, 7.191, 19.032], [4.21, 1.276, 21.378], [5.966, 7.939, 21.85], [3.192, 9.09, 14.133], [4.216, 0.023, 22.96], [4.218, 9.055, 21.566], [0.43, 4.645, 18.542], [7.601, 0.929, 19.262], [0.714, 3.802, 21.568], [5.828, 8.186, 19.781], [9.634, 8.784, 15.902], [7.99, 3.109, 14.512], [7.637, 5.21, 15.062], [5.782, 5.231, 12.538], [8.198, 1.7, 17.527], [4.017, 8.006, 17.292], [5.452, 9.167, 13.335], [2.454, 3.858, 16.0], [2.832, 5.571, 18.717], [9.587, 1.296, 14.491], [1.088, 2.248, 15.215], [2.747, 5.159, 14.034], [8.032, 4.545, 18.133], [7.492, 10.103, 16.287], [1.353, 3.316, 13.202], [1.511, 9.404, 16.125], [5.495, 9.393, 15.524], [0.984, 8.529, 14.103], [9.616, 6.319, 15.582]]}, "notes_on_the_results": {"known_limit": "Where our DFT code holds a lanthanide's 4f shell in the core, it uses pslibrary's PAW files with an added f projector. That projector was set by agreement with VASP, so a repeat in VASP isn't wholly independent. "}, "run_times": ["melt and quench of 2 cells with the learned potential PET-MAD, 64 runs (164 atoms): 2,496 to 7,906 s each on 4 vCPUs (AMD EPYC, Intel Xeon).", "r²SCAN relaxation in our DFT code, 128 runs (164 atoms): 144 to 1,318 s each on 16 vCPUs (AMD EPYC, Intel Xeon).", "HSE06 single point in our DFT code, 4 runs (164 atoms): 440 to 667 s each on 16 vCPUs (AMD EPYC)."]}